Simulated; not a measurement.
{"formula": "W2Co3Rh3", "space_group": "Pm", "property": "magnetic moments under pressure", "method": {"name": "r²SCAN, from cells of slightly less and more volume with the shape and atoms relaxed, at 0 K", "program": "dft", "known_error": "In our tests of r²SCAN on three strongly magnetic metals, the net moment's fall with pressure was within 12% of the measured one in two of them, but three times too small in YFe₂, and in 29 crystals whose d ln m/d ln V was 1 or more, another meta-GGA found no magnetic order in half, and typically differed by a factor of two in the rest."}, "notes": ["The values leave out spin–orbit coupling.", "The remaining notes are on the crystal's structure and ground state.", "r²SCAN puts the magnetic metals Cr, Fe and Co too low in energy beside many of their compounds, so one that has been made can seem unstable, most of all where that element is among its competing phases.", "r²SCAN can give a metal moments that are too large, or that the real one lacks, and can choose the wrong order."], "values": {"log_moment_slope_with_log_volume": 2.07, "hydrostatic_bulk_modulus_GPa": 265}, "structure": {"cell": {"a": 5.295, "b": 4.259, "c": 5.289, "beta": 119.48}, "sites": [["W", "1a", 0, 0, 0], ["W", "1b", 0.3368, 0.5, 0.6785], ["Co", "1a", 0.0114, 0, 0.5229], ["Co", "1a", 0.5028, 0, 0.0097], ["Co", "1b", 0.8477, 0.5, 0.6723], ["Rh", "1a", 0.5146, 0, 0.5151], ["Rh", "1b", 0.3395, 0.5, 0.1656], ["Rh", "1b", 0.8374, 0.5, 0.1779]], "relaxed_in": "r²SCAN", "starting_structure": "a calculated one from the Open Quantum Materials Database"}, "ground_state": {"method": "r²SCAN", "program": "dft", "energy_above_hull_meV_per_atom": 63, "magnetic_order": "antiferromagnetic"}, "notes_on_the_results": {"notes": ["With 2% less and more volume (steps of 0.02 in ln V), and the shape and atoms relaxed, in the same magnetic order, the pressure changes by +5.55 and −5.04 GPa, which is a bulk modulus of 265 GPa. Each 1% of volume changes a by 0.35%, b by 0.33% and c by 0.33%, and the angles too.", "The integral of the spin density's size, which is 0.69 μB per atom, changes by −4.28% when squeezed and by +3.99% when stretched, so d ln m/d ln V is 2.07."]}, "run_times": {"this_property": ["r²SCAN relaxation in a fixed cell, 7 runs (16 atoms, 420 k-points, spin-polarised): from 57 s (3 steps) to 4.8 min (4 steps) on 16 vCPUs, summing to 17 min."]}}